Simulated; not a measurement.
{"formula": "VP2O7", "space_group": "P-1", "property": "relaxed structure and formation energy", "method": {"name": "r²SCAN+U (U = 1 eV on V)", "program": "dft", "known_error": "On oxides and halides with a U in our tests, it missed measured formation enthalpies by 0.03 eV per atom and volumes by 1% on average. Its competing phases and elements may have used any of our builds. Put on one zero, their energies agreed within 0.13 meV per atom in nine of ten, but about one magnetic run in fifty ended in another state."}, "notes": ["A learned potential took the relaxation's first steps, and DFT finished it. No distortion of lower symmetry was looked for, except any that an order of spins or orbitals brings, so the crystal may be unstable against one.", "The hull is built from a list of measured and predicted phases of these elements, in the same method. Most of those were relaxed by a learned potential and then loosely by DFT, which in a few left the potential's cell as it was.", "The energies of the metals with a U, and of O₂, F₂ and Cl₂, each have a shift that is fitted to measured formation enthalpies.", "A label such as P1 counts that element's sites, in the structure's order.", "The formation energy is relative to V's fitted energy, black P (measured enthalpies usually start from red P or else from white P, which lies higher) and O₂'s fitted energy.", "The relaxed crystal is itself among the listed phases, one from the Materials Project.", "Its gap is called direct or indirect in the zone of the magnetic cell, which is twice as large as the crystal's primitive cell and folds its bands.", "In our tests on six oxides and oxyhalides of Ti or V with one d electron, the gap in r²SCAN with a U was 0.1 to 0.7 eV too narrow in three, but about 0.8 too wide in the three whose measured gaps are only 0.1 to 0.2 eV.", "r²SCAN+U can choose the wrong magnetic order, or give one to a crystal that really has none.", "A U can give moments to a compound with one d electron that really has none, as it does the metal SrVO₃, and VO₂, whose ions really pair."], "caution": "Some of these results are doubtful; see the notes after them.", "values": {"formation_energy_eV_per_atom": -2.462, "energy_above_hull_meV_per_atom": 0, "band_gap_eV": 1.26, "gap_is_direct": false, "least_direct_gap_eV": 1.3, "density_g_per_cm3": 2.97, "volume_Å3_per_atom": 12.56, "magnetic_order": "antiferromagnetic", "kind_of_order_is_decided_in_this_method": false, "net_moment_μB_per_formula_unit": 0.0, "dimensions_of_bonding": 3, "is_polar": false, "nearest_neighbours_Å": {"P–O": 1.5, "V–O": 1.85}, "neighbours": {"V": "6 O at 1.85 to 1.97 Å [VO₆ octahedron]", "P1 and P2": "4 O at 1.50 to 1.59 Å", "O1, O2, O3, O4, O6 and O7": "1 P at 1.50 to 1.54 Å and 1 V at 1.85 to 1.97 Å (P–O–V 130 to 162°)", "O5": "2 P at 1.59 Å (134° apart)"}, "lowest_mixture_of_other_formulas": [{"formula": "V2P5O16", "space_group": "P2/c", "share_of_atoms": 0.767, "formation_energy_eV_per_atom": -2.464, "structure_is_from": "the Materials Project"}, {"formula": "VO(PO4)", "space_group": "P4/n", "share_of_atoms": 0.233, "formation_energy_eV_per_atom": -2.397, "structure_is_from": "the Materials Project"}], "energy_above_that_mixture_meV_per_atom": -13}, "measured": ["Measured: volume 13.61 Å³/atom (293 K, diffraction)."], "structure": {"cell": {"a": 5.112, "b": 6.616, "c": 7.929, "alpha": 69.7, "beta": 87.49, "gamma": 88.11}, "sites": [["V", "2i", 0.2372, 0.2013, 0.2295], ["P", "2i", 0.2411, 0.1068, 0.6708], ["P", "2i", 0.2849, 0.4678, 0.8022], ["O", "2i", 0.0371, 0.9485, 0.2567], ["O", "2i", 0.0881, 0.6498, 0.7408], ["O", "2i", 0.2031, 0.2966, 0.9829], ["O", "2i", 0.2735, 0.1185, 0.4754], ["O", "2i", 0.2843, 0.3484, 0.6587], ["O", "2i", 0.4378, 0.461, 0.1981], ["O", "2i", 0.447, 0.9631, 0.7866]], "relaxed_in": "r²SCAN+U (U = 1 eV on V)", "before_relaxation": {"source": "a calculated one from the Alexandria database", "space_group": "P-1", "cell": {"a": 5.185, "b": 6.726, "c": 8.162, "alpha": 69.8, "beta": 88.09, "gamma": 88.49}, "sites": [["V", "2i", 0.2401, 0.2072, 0.2314], ["P", "2i", 0.2409, 0.1064, 0.6684], ["P", "2i", 0.2806, 0.4594, 0.8091], ["O", "2i", 0.0346, 0.9545, 0.2634], ["O", "2i", 0.0806, 0.636, 0.7512], ["O", "2i", 0.2097, 0.2888, 0.9867], ["O", "2i", 0.2745, 0.1317, 0.4745], ["O", "2i", 0.2785, 0.3426, 0.6675], ["O", "2i", 0.4446, 0.4645, 0.1956], ["O", "2i", 0.4477, 0.9626, 0.7782]]}}, "notes_on_the_results": {"notes": ["The lowest orders that were compared lie within 1 meV per magnetic atom of each other, so in this method the crystal would order only below about 10 K, if at all, unless other pairs of spins couple more strongly.", "Through its 6 O, V shares corners with 6 P. Through its 4 O, each P shares corners with 3 V and 1 P (P–O–P 134°).", "Another structure of this formula, a measured one (COD 1526398) in space group P2_1, lies 3 meV per atom above the crystal, which counts as a tie, and has nearly the same volume.", "The magnetic order is undecided, since the lowest states are too close to rank with confidence.", "The gap depends on the order: in r²SCAN+U and on the same k-points, another state, with a net moment of 1.0 μB per formula unit, has a gap that is 0.29 eV narrower.", "Occupations of the d shells' natural orbitals, out of 1 for each spin, with U = 1 eV on V: V, majority 0.98, 0.32, 0.27, 0.22 × 2 and minority 0.28, 0.26, 0.17 × 2, 0.11.", "The electrons with a U may settle in several states, and this is the lowest that a search found in this cell."]}, "run_times": {"relaxation_and_ground_state": ["The learned potential PET-OMat, first guess at the structure, which DFT may not use (20 atoms): 11 s on 4 vCPUs (AMD EPYC).", "r²SCAN+U single point, 29 runs: from 8 s (20 atoms, 90 k-points, light settings) to 40 s (40 atoms, 80 k-points, spin-polarised) on 16 vCPUs (AMD EPYC), summing to 9.8 min.", "r²SCAN+U search for the lowest filling of the orbitals (20 atoms, 12 k-points, spin-polarised, light settings): 47 s on 4 vCPUs (AMD EPYC).", "r²SCAN+U search for the lowest filling of the orbitals (40 atoms, 8 k-points, spin-polarised, light settings): 18 s on 16 vCPUs (AMD EPYC).", "r²SCAN+U relaxation (20 atoms, 72 k-points, spin-polarised, 8 steps): 42 s on 16 vCPUs (AMD EPYC).", "r²SCAN+U single point with band energies, 2 runs (40 atoms, 80 k-points, spin-polarised): 36 s (bands at 39 k-points) and 86 s (bands at 110 k-points) on 16 vCPUs (AMD EPYC).", "Together these used 3.5 vCPU-hours."]}}